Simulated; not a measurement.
{"formula": "BaTiO3", "space_group": "Amm2", "property": "point defect", "of": {"defect": "O vacancy", "site": ["O", "4e", 0.5, 0.243, 0.2713]}, "method": {"name": "HSE06 supercell at one k-point, with the atoms relaxed from where r²SCAN left them after a search in PBEsol, and corrected for its size, with r²SCAN's changes of energy in a larger supercell of 130 atoms", "program": "VASP 6.6.1, with our DFT code for the band gap and the permittivities, and pydefect 0.10.1 for the correction", "known_error": "Seven anion vacancies' levels were 0.5 eV from measured ones on average; those tests had no larger supercell and no relaxation in the hybrid."}, "notes": ["An element's sites are numbered in the order in which the structure lists them.", "In such a compound of Ti, HSE06's gap may be too wide as well as too narrow, and the levels' depths err with it.", "The remaining notes are on the crystal's structure and ground state.", "The gap in r²SCAN is typically 20 to 30% too narrow, by our tests."], "caution": "Some of these results are doubtful; see the notes after them.", "values": {"host_band_gap_eV": 3.92, "stable_charges": [2, 1, 0], "further_charges_may_be_stable": true, "transition_levels": [{"charges": "+2/+1", "above_valence_band_eV": 3.34, "below_conduction_band_eV": 0.57}, {"charges": "+1/0", "above_valence_band_eV": null, "below_conduction_band_eV": null}], "capture_of_a_carrier": {"charge_before": 1, "captures": "hole", "zero_phonon_line_eV": 3.34, "relaxation_energy_eV": 1.03, "mean_phonon_energy_meV": 70, "huang_rhys_factor": 14.7, "classical_barrier_to_nonradiative_capture_eV": 1.3, "emission_peak_if_radiative_eV": 2.31, "emission_width_at_300_K_eV": 0.68}}, "structure": {"cell": {"a": 3.963, "b": 5.716, "c": 5.749}, "sites": [["Ba", "2a", 0, 0, 0], ["Ti", "2b", 0.5, 0, 0.4844], ["O", "2a", 0, 0, 0.5181], ["O", "4e", 0.5, 0.243, 0.2713]], "relaxed_in": "r²SCAN", "starting_structure": "a measured one from the Crystallography Open Database"}, "ground_state": {"method": "r²SCAN", "program": "our DFT code", "energy_above_hull_meV_per_atom": 0, "magnetic_order": "none"}, "notes_on_the_results": {"notes": ["By its imaginary polar vibration the perfect crystal would distort at 0 K, and these numbers are for the undistorted form.", "Charges from +2 to 0 were calculated, in a supercell of 60 atoms whose images lie 9.8 Å apart. There, at one mean-value k-point, away from Γ, VASP relaxed twelve defect structures with PBEsol, and then, with r²SCAN, the best at each charge that the defect held. A relaxation stops, often at its first step in the second functional, once it is predicted to gain under 4 meV more in the first or 8 meV in the second, and that gain is counted. One that runs out of steps may have up to 50 meV left. The size correction (after Kumagai and Oba) uses a static permittivity taken as 22 to over 200 by axis. In our DFT code's perturbation theory with r²SCAN a polar vibration is imaginary, at 74i cm⁻¹, so the crystal has no static permittivity of its own, and that vibration is taken as real and very soft. Each of two sites of O had its own search through the charges. The numbers here are for the site O2, on which the defect costs least in r²SCAN, to within 0.1 eV, in mid-gap.", "VASP then relaxed the perfect cell and two of the defect's structures in HSE06, on the same lattice. The perfect cell's atoms moved by up to 0.03 Å, which gained 0.11 eV, and the defect's structures were given the same moves beforehand. The valence-band top is the perfect cell's highest level, moved by r²SCAN's step from its k-point to the true top. The gap of 3.92 eV is HSE06's by our DFT code on r²SCAN's structure, plus the 0.17 eV by which relaxing widened it at the cell's k-point.", "With r²SCAN, VASP also relaxed the states that are stable or nearly so in a larger supercell, of 130 atoms whose images lie 12.6 Å apart, and corrected them likewise. That changed their energies by −0.07 eV at +2 and −0.10 eV at +1. HSE06 wasn't run in that cell, and its energies at those charges are given the same changes.", "As the Fermi level rises through the gap, the defect's charge goes from +2 to +1, then 0. (+2/+1) lies 3.34 eV above the valence-band top and 0.57 eV below the conduction-band bottom. (+1/0) isn't settled: at a charge of 0, a further electron may well be held like the one before it, but this method can't show by how much. It isn't known whether the defect can turn negative.", "Counting from the valence-band top, the study from r²SCAN's energies, in HSE06's gap of 3.75 eV on r²SCAN's structure, has (+2/+1) at 3.54 eV; (+1/0) not settled. That study's energy at a charge of +1 isn't plain r²SCAN's, whose self-interaction tends to spread a carrier. The trapped electron's energy is taken from its orbital, as calculated in the same structure without that carrier.", "At a charge of +2, its nearest Ti (at first 1.82 Å away) moves about 0.4 Å outwards. At a charge of +1, with one unpaired electron and 69% of the atoms' spin on one Ti, its nearest Ti (at first 1.82 Å away) moves about 0.3 Å outwards.", "The defect's own relaxation in HSE06 gained 0.05 eV at +2 and 0.06 eV at +1.", "At a charge of +1 the defect can capture a hole from the valence-band top, which frees 3.34 eV. The atoms then move, by 1.7 amu^½ Å in mass-weighted distance, and give 1.03 eV to phonons, so the emission peaks at 2.31 eV. Of that relaxation, 0.37 eV is the correction for the cell's size, mostly for the ions' polarisation beyond it. The motion and its forces are only those within the cell. By the forces that set off that motion, the phonons' mean energy is 70 meV, and so the Huang–Rhys factor is 15. That makes the band 0.63 eV wide at half its height in the cold, and 0.68 eV at 300 K. The two states' parabolas cross 1.3 eV up, which is the classical barrier to capture without light. Any error in HSE06's gap passes into these energies. Stiff modes rule the phonons' mean energy, so the Huang–Rhys factor is a lower bound. In our one test, HSE06 put the emission of C in GaN 0.6 eV too low.", "The levels on the other site are only for information, and are from r²SCAN's energies in the first supercell, counted from HSE06's valence-band top. On O1 it costs 0.09 eV more in mid-gap, and has (+2/+1) at 3.56 eV; (+1/0) not settled. So a lower state on another site may have been missed."]}, "run_times": {"this_property": ["Our DFT code, r²SCAN single point, 2 runs (5 atoms): 5 s (128 k-points) and 9 s (600 k-points) on 4 vCPUs (AMD EPYC).", "Our DFT code, HSE06 single point with band energies (5 atoms, 128 k-points, bands at 1 k-point): 14 s on 16 vCPUs (AMD EPYC).", "Our DFT code, r²SCAN single point with band energies (5 atoms, 250 k-points, bands at 4 k-points): 5 s on 4 vCPUs (AMD EPYC).", "Our DFT code, r²SCAN DFPT Γ-point phonons, permittivity and Born charges with their ground state (5 atoms, 128 k-points, further k-points of its own for the field's response): 18 s on 4 vCPUs (AMD EPYC).", "pydefect, finite-size charge corrections, 22 runs: 2 to 9 s each on 4 vCPUs, summing to 78 s.", "Its runs, timed or not, include those on the perfect crystal, and the semilocal search for the defect's structures."]}}